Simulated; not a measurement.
{"formula": "Rb4SrU3O12", "space_group": "Im-3m", "property": "Bader charges", "method": {"name": "r²SCAN, with Bader's analysis of the density", "program": "our DFT code", "known_error": "In our tests on over 100 crystals, our DFT code's and VASP's mean charges of an element differed by 0.01 e in the median, and by about 0.3 e at most, in perchlorates, where our DFT code's match a calculation with all the electrons."}, "notes": ["Sites are numbered by element in the order of the structure's list, and are given only where an element's atoms differ by 0.05 e or more.", "A Bader charge is not an oxidation state: in a salt it's usually smaller, and in an alloy it also counts how the atoms share the space.", "Our own script averages the atoms' charges, and gives any maximum of the density on a bond between two like atoms of a non-metal or metalloid to those atoms.", "The values leave out spin–orbit coupling.", "The remaining notes are on the crystal's structure and ground state.", "Where empty 5f levels set the gap, that in r²SCAN can be far narrower than a hybrid functional's, and we haven't tested it against measurement.", "With spin–orbit coupling a gap in r²SCAN is usually too narrow, so it needn't be nearer the real one than the gap without."], "structure": {"cell": {"a": 8.77}, "sites": [["Rb", "8c", 0.25, 0.25, 0.25], ["Sr", "2a", 0, 0, 0], ["U", "6b", 0, 0.5, 0.5], ["O", "12d", 0.25, 0, 0.5], ["O", "12e", 0.2801, 0, 0]], "relaxed_in": "r²SCAN", "starting_structure": "a calculated one from the Alexandria database"}, "values": {"mean_charges_e": {"Rb": 0.85, "Sr": 1.65, "U": 2.98, "O": -1.17}, "charges_of_unlike_sites_e": {"O1": -1.2, "O2": -1.14}, "mean_basin_volumes_Å3": {"Rb": 23.3, "Sr": 16.5, "U": 14.3, "O": 15.4}}, "ground_state": {"method": "r²SCAN", "program": "our DFT code", "energy_above_hull_meV_per_atom": 0, "magnetic_order": "none"}, "run_times": {"this_property": ["Our DFT code, r²SCAN single point with Bader charges (20 atoms, 5×5×5 k-mesh): 61 s on 4 vCPUs (Intel Xeon)."]}}